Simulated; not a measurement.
{"formula": "BaZrWO6", "space_group": "P-31c", "property": "infrared spectrum", "method": {"name": "r²SCAN, from the harmonic vibrations at Γ and the Born charges", "program": "dft", "known_error": "In our tests of r²SCAN on 200 measured infrared and Raman lines of 41 crystals, half of the frequencies were within 1.6% and nine in ten within 7%, soft ones worst, but no intensity was compared with a measurement."}, "notes": ["By symmetry, the optical modes are 3A1g + 8Eg, seen in Raman spectra alone; 5A2u + 9Eu, seen in infrared spectra alone; and 4A1u + 5A2g, seen in neither.", "Only a few kinds of bond are examined in naming a mode's motion, so it may also stretch others.", "The lines are at their harmonic, transverse frequencies. Stability away from Γ wasn't calculated. Intensities are areas, averaged over directions and for a mole of the formula as it's written. A relative one has the largest as 100, and is null where symmetry forbids the line. Brackets give the direction of the field that is absorbed. Only the main shares of the kinetic energy are given.", "The values leave out spin–orbit coupling.", "The remaining notes are on the crystal's structure and ground state.", "In a wide-gap oxide of Ti, V, Nb, Ta, Mo or W, the gap in r²SCAN is typically 0 to 15% below the measured edge of absorption, by our tests."], "values": {"infrared_active_lines": 14, "strongest_line_cm-1": 416, "its_intensity_km_per_mol": 4021, "total_intensity_km_per_mol": 9973, "highest_polar_longitudinal_frequency_cm-1": 717, "lines": [{"frequency_cm-1": 42, "symmetry": "A2g", "relative_intensity": null, "raman_active": false, "kinetic_energy": "W 64%, Zr 34%"}, {"frequency_cm-1": 46, "symmetry": "A2u (∥ c)", "relative_intensity": 0, "raman_active": false, "kinetic_energy": "Zr 60%, W 38%"}, {"frequency_cm-1": 52, "symmetry": "Eg", "relative_intensity": null, "raman_active": true, "kinetic_energy": "W 50%, O 26%, Zr 24%"}, {"frequency_cm-1": 72, "symmetry": "Eu (⊥ c)", "relative_intensity": 0, "raman_active": false, "kinetic_energy": "Ba 99%"}, {"frequency_cm-1": 82, "symmetry": "A2g", "relative_intensity": null, "raman_active": false, "kinetic_energy": "Zr 54%, O 27%, W 20%"}, {"frequency_cm-1": 87, "symmetry": "Eu (⊥ c)", "relative_intensity": 4, "raman_active": false, "kinetic_energy": "Ba 72%"}, {"frequency_cm-1": 93, "symmetry": "A2u (∥ c)", "relative_intensity": 4, "raman_active": false, "kinetic_energy": "Ba 62%, O 27%"}, {"frequency_cm-1": 136, "symmetry": "A1u", "relative_intensity": null, "raman_active": false, "kinetic_energy": "Ba 96%"}, {"frequency_cm-1": 153, "symmetry": "Eu (⊥ c)", "relative_intensity": 0, "raman_active": false, "kinetic_energy": "O 98%"}, {"frequency_cm-1": 170, "symmetry": "Eg", "relative_intensity": null, "raman_active": true, "kinetic_energy": "O 98%"}, {"frequency_cm-1": 211, "symmetry": "A2u (∥ c)", "relative_intensity": 0, "raman_active": false, "kinetic_energy": "O 79%"}, {"frequency_cm-1": 214, "symmetry": "A1u", "relative_intensity": null, "raman_active": false, "kinetic_energy": "O 96%"}, {"frequency_cm-1": 223, "symmetry": "A2g", "relative_intensity": null, "raman_active": false, "kinetic_energy": "O 92%"}, {"frequency_cm-1": 236, "symmetry": "A1g", "relative_intensity": null, "raman_active": true, "kinetic_energy": "O 100%"}, {"frequency_cm-1": 275, "symmetry": "Eu (⊥ c)", "relative_intensity": 22, "raman_active": false, "kinetic_energy": "Zr 71%, W 17%"}, {"frequency_cm-1": 276, "symmetry": "Eg", "relative_intensity": null, "raman_active": true, "kinetic_energy": "Zr 70%, W 18%"}, {"frequency_cm-1": 289, "symmetry": "Eu (⊥ c)", "relative_intensity": 58, "raman_active": false, "kinetic_energy": "O 73%, W 27%"}, {"frequency_cm-1": 293, "symmetry": "Eg", "relative_intensity": null, "raman_active": true, "kinetic_energy": "O 76%, W 24%"}, {"frequency_cm-1": 416, "symmetry": "Eu (⊥ c)", "relative_intensity": 100, "raman_active": false, "kinetic_energy": "O 93%"}, {"frequency_cm-1": 430, "symmetry": "Eg", "relative_intensity": null, "raman_active": true, "kinetic_energy": "O 94%"}, {"frequency_cm-1": 465, "symmetry": "Eu (⊥ c)", "relative_intensity": 18, "raman_active": false, "kinetic_energy": "O 100%"}, {"frequency_cm-1": 468, "symmetry": "Eg", "relative_intensity": null, "raman_active": true, "kinetic_energy": "O 100%"}, {"frequency_cm-1": 488, "symmetry": "A2u (∥ c)", "relative_intensity": 3, "raman_active": false, "kinetic_energy": "O 92%"}, {"frequency_cm-1": 490, "symmetry": "A2g", "relative_intensity": null, "raman_active": false, "kinetic_energy": "O 97%"}, {"frequency_cm-1": 547, "symmetry": "Eu (⊥ c)", "relative_intensity": 2, "raman_active": false, "kinetic_energy": "O 100%", "motion": "stretches W–O"}, {"frequency_cm-1": 553, "symmetry": "A2u (∥ c)", "relative_intensity": 32, "raman_active": false, "kinetic_energy": "O 82%", "motion": "stretches W–O"}, {"frequency_cm-1": 556, "symmetry": "Eg", "relative_intensity": null, "raman_active": true, "kinetic_energy": "O 100%", "motion": "stretches W–O"}, {"frequency_cm-1": 624, "symmetry": "Eu (⊥ c)", "relative_intensity": 4, "raman_active": false, "kinetic_energy": "O 96%", "motion": "stretches W–O"}, {"frequency_cm-1": 636, "symmetry": "Eg", "relative_intensity": null, "raman_active": true, "kinetic_energy": "O 96%", "motion": "stretches W–O"}, {"frequency_cm-1": 664, "symmetry": "A1g", "relative_intensity": null, "raman_active": true, "kinetic_energy": "O 100%"}, {"frequency_cm-1": 665, "symmetry": "A1u", "relative_intensity": null, "raman_active": false, "kinetic_energy": "O 100%"}, {"frequency_cm-1": 682, "symmetry": "A2g", "relative_intensity": null, "raman_active": false, "kinetic_energy": "O 82%", "motion": "stretches W–O"}, {"frequency_cm-1": 788, "symmetry": "A1g", "relative_intensity": null, "raman_active": true, "kinetic_energy": "O 100%", "motion": "stretches W–O"}, {"frequency_cm-1": 789, "symmetry": "A1u", "relative_intensity": null, "raman_active": false, "kinetic_energy": "O 100%", "motion": "stretches W–O"}]}, "structure": {"cell": {"a": 5.416, "c": 11.268}, "sites": [["Ba", "2b", 0, 0, 0], ["Zr", "2c", "1/3", "2/3", 0.25], ["W", "2d", "2/3", "1/3", 0.25], ["O", "12i", 0.0226, 0.4018, 0.6517]], "relaxed_in": "r²SCAN", "starting_structure": "a calculated one from the Alexandria database"}, "ground_state": {"method": "r²SCAN", "program": "dft", "energy_above_hull_meV_per_atom": 91, "magnetic_order": "none"}, "notes_on_the_results": {"notes": ["The Born charges, as means over directions and each element's atoms, are 2.96 for Ba, 4.83 for Zr, 6.73 for W and −2.42 for O. A line's dipole needn't follow from the mean Born charges, since their principal values run from 2.26 to 6.12 for Zr, from 4.73 to 7.73 for W and from −4.05 to −0.96 for O."]}, "run_times": {"this_property": ["r²SCAN DFPT Γ-point phonons, permittivity and Born charges with their ground state (18 atoms, 48 k-points, further k-points of its own for the field's response): 39 s on 16 vCPUs (Intel Xeon)."]}}